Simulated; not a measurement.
{"formula": "Ca2PtRuO6", "space_group": "C2/m", "property": "band gap", "method": {"name": "HSE06, without phonons or spin–orbit coupling", "program": "our DFT code", "known_error": "In our one test on a magnet of a 4d or 5d metal HSE06's gap was about 2 eV wider than the measured one, and in 44 magnetic insulators of 3d metals it missed by 0.7 eV on average."}, "notes": ["Whether the gap is direct is judged in the zone of the magnetic cell, which is twice as large as the crystal's primitive cell and folds its bands.", "HSE06 with spin–orbit coupling isn't set up here for magnets.", "Spin–orbit coupling, which is left out, may change this gap.", "The remaining notes are on the crystal's structure and ground state.", "The ground state's two gaps alone don't show whether spin–orbit coupling has inverted the bands.", "Without a U, r²SCAN can turn an insulating oxide or halide with moments into a metal.", "The magnetic orders were compared without spin–orbit coupling, which is strong on Ru, and can change which is lowest.", "r²SCAN can give a metal moments that are too large, or that the real one lacks, and can choose the wrong order."], "caution": "Some of these results are doubtful; see the notes after them.", "values": {"band_gap_eV": 1.29, "gap_type": "indirect", "least_direct_gap_eV": 1.33, "band_gap_with_spin_orbit_eV": null}, "structure": {"cell": {"a": 9.47, "b": 5.449, "c": 5.511, "beta": 125.07}, "sites": [["Ca", "4i", 0.251, 0, 0.7314], ["Pt", "2a", 0, 0, 0], ["Ru", "2d", 0, 0.5, 0.5], ["O", "4i", 0.2538, 0, 0.1445], ["O", "8j", 0.0646, 0.249, 0.3203]], "relaxed_in": "r²SCAN", "starting_structure": "a calculated one from the Alexandria database"}, "ground_state": {"method": "r²SCAN", "program": "our DFT code", "energy_above_hull_meV_per_atom": 70, "band_gap_eV": 0.0, "band_gap_with_spin_orbit_eV": 0.06, "magnetic_order": "antiferromagnetic"}, "repeats": [{"of": "relaxation and ground state", "report": ["Where the record gives no value, any figure that this repeat has for it isn't a value either.", "VASP relaxed Ca₂PtRuO₆ again in r²SCAN, from our DFT code's structure but with its own starting spins, with VASP's own PAW files and energies of the elements. Our DFT code's values are in brackets.", "It has space group C2/m, with a = 9.460 Å (9.470 Å), b = 5.443 Å (5.449 Å), c = 5.515 Å (5.511 Å), β = 124.99° (125.07°), and no atom shifted by more than 0.005 Å within the cell.", "Formation energy: −1.878 eV per atom (−1.870).", "Volume: 11.63 Å³ per atom (11.64).", "Gap in HSE06: 0.84 eV (1.29).", "Gap in r²SCAN: 0.00 eV (0.00).", "Net moment: 2.00 μB per formula unit (0.00).", "Largest site moment: 1.12 μB (1.13).", "Magnetism: undecided, since the lowest states are too close to rank with confidence. One has opposed spins and no net moment, and the results here are for another, which is ferromagnetic, with a net moment of 2.00 μB per formula unit (μ₀M = 0.200 T). The moments within atomic spheres, whose radii are about 0.4 of each atom's shortest bond and so grow with it, are Ru 1.12, O1 0.08, O2 0.08 μB.", "No state is clearly lower than this one, of those found from ten collinear starts. On the structure relaxed from parallel spins, rougher runs with fewer k-points give the states these energies in meV per Ru, by the share of Ru–Ru pairs that are opposed: none at 5.45 Å and all at 5.51 Å, −5.9; 2/3 at 5.45 Å and 1/3 at 5.51 Å, −5.6; 2/3 at 5.45 Å and 2/3 at 5.51 Å, −5.0; parallel, 0. With each relaxed and with the full k-points, the lowest of them lies 4.2 meV per Ru below this state, which is too little to count. The list leaves out further states, from +6.4 up."], "run_times": {"this_calculation": ["The learned potential PET-OMat, finite-difference Hessian to precondition DFT's relaxation, 2 runs: 8 s (20 atoms) and 10 s (10 atoms) on 4 vCPUs (Intel Xeon)."]}}], "notes_on_the_results": {"notes": ["HSE06 can hold up moments and open a false gap in a compound of a 4d or 5d metal that is really a metal, as many ruthenates and molybdates are.", "The structure was relaxed as a metal's, since r²SCAN leaves it no gap."]}, "run_times": {"this_property": ["Our DFT code, HSE06 single point with band energies (20 atoms, 64 k-points, bands at 7 k-points, spin-polarised): 72 s on 16 vCPUs (AMD EPYC)."]}}